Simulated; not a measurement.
{"formula": "Pd2AgAl", "space_group": "P4/mmm", "property": "Bader charges", "method": {"name": "r²SCAN, with Bader's analysis of the density", "program": "our DFT code", "known_error": "In our tests on over 100 crystals, our DFT code's and VASP's mean charges of an element differed by 0.01 e in the median, and by about 0.3 e at most, in perchlorates, where our DFT code's match a calculation with all the electrons."}, "notes": ["A Bader charge is not an oxidation state: in a salt it's usually smaller, and in an alloy it also counts how the atoms share the space.", "Our own script averages the atoms' charges, and gives any maximum of the density on a bond between two like atoms of a non-metal or metalloid to those atoms.", "Electrons between the atoms, as in an electride, count as an atom's unless the density has a maximum there."], "structure": {"cell": {"a": 2.922, "c": 7.051}, "sites": [["Pd", "2g", 0, 0, 0.2832], ["Ag", "1c", 0.5, 0.5, 0], ["Al", "1d", 0.5, 0.5, 0.5]], "relaxed_in": "r²SCAN", "starting_structure": "a calculated one, made by putting other elements into a structure from the Materials Project or the Crystallography Open Database and relaxing it with the learned potential PET-OMat"}, "values": {"mean_charges_e": {"Pd": -1.03, "Ag": 0.06, "Al": 2.0}, "mean_basin_volumes_Å3": {"Pd": 19.1, "Ag": 16.5, "Al": 5.6}}, "ground_state": {"method": "r²SCAN", "program": "our DFT code", "energy_above_hull_meV_per_atom": 2, "magnetic_order": "none"}, "run_times": {"this_property": ["Our DFT code, r²SCAN single point with Bader charges (4 atoms, 3,468 k-points): 17 s on 4 vCPUs (AMD EPYC)."]}}